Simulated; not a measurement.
{"formula": "V12IrPt3", "space_group": "Pmmm", "property": "electric field gradients and quadrupole couplings", "method": {"name": "r²SCAN", "program": "dft", "known_error": "These runs use the DFT code's usual PAW data, as the ground state did."}, "notes": ["The gradients are for atoms at rest. Vzz is the tensor's principal value of largest size. A coupling is the size of eQVzz/h, for the isotope's tabulated quadrupole moment Q (Stone, IAEA, INDC(NDS)-0833, 2021). A site's number counts its element's sites in the structure's order.", "Spin–orbit coupling is left out, which can move the gradients at and beside Ir and Pt. In our tests it moved some heavy elements' by next to nothing, and Bi's in Bi₂Se₃ by over half.", "The gradients are those of the magnetic state, whose order, uneven filling of the orbitals or slight distortion can give a site a gradient or an asymmetry that the structure's symmetry forbids. Where it makes a site's atoms differ, the largest is given. An NQR line leaves out the hyperfine field of that order, which would split it.", "The remaining notes are on the crystal's structure and ground state.", "r²SCAN can give a metal moments that are too large, or that the real one lacks, and can choose the wrong order."], "caution": "Some of these results are doubtful; see the notes after them.", "structure": {"cell": {"a": 4.782, "b": 4.779, "c": 9.563}, "sites": [["V", "2i", 0.252, 0, 0], ["V", "2j", 0.2493, 0, 0.5], ["V", "2r", 0, 0.5, 0.1238], ["V", "2r", 0, 0.5, 0.3739], ["V", "4v", 0.5, 0.2525, 0.2478], ["Ir", "1f", 0.5, 0.5, 0], ["Pt", "1h", 0.5, 0.5, 0.5], ["Pt", "2q", 0, 0, 0.249]], "relaxed_in": "r²SCAN", "starting_structure": "a guess, made by putting other elements into another crystal's structure, and relaxing or resizing it with learned potentials"}, "values": {"sites": {"V1": {"Vzz_1e21_V_per_m2": -0.89, "asymmetry": 0.28, "isotope": "51V", "quadrupole_coupling_size_MHz": 1.12, "highest_NQR_line_MHz": 0.238}, "V2": {"Vzz_1e21_V_per_m2": 0.98, "asymmetry": 0.36, "isotope": "51V", "quadrupole_coupling_size_MHz": 1.24, "highest_NQR_line_MHz": 0.261}, "V3": {"Vzz_1e21_V_per_m2": -1.02, "asymmetry": 0.5, "isotope": "51V", "quadrupole_coupling_size_MHz": 1.28, "highest_NQR_line_MHz": 0.266}, "V4": {"Vzz_1e21_V_per_m2": -0.22, "asymmetry": 0.35, "isotope": "51V", "quadrupole_coupling_size_MHz": 0.274, "highest_NQR_line_MHz": 0.058}, "V5": {"Vzz_1e21_V_per_m2": -0.61, "asymmetry": 0.24, "isotope": "51V", "quadrupole_coupling_size_MHz": 0.762, "highest_NQR_line_MHz": 0.162}, "Ir": {"Vzz_1e21_V_per_m2": 0.25, "asymmetry": 0.41, "Vzz_axis": "along a", "isotope": "191Ir", "quadrupole_coupling_size_MHz": 4.96, "highest_NQR_line_MHz": 2.55}, "Pt1": {"Vzz_1e21_V_per_m2": -1.23, "asymmetry": 0.69}, "Pt2": {"Vzz_1e21_V_per_m2": 0.93, "asymmetry": 0.47}}}, "ground_state": {"method": "r²SCAN", "program": "dft", "energy_above_hull_meV_per_atom": 3, "magnetic_order": "antiferromagnetic"}, "notes_on_the_results": {"notes": ["At Ir, a coarser mesh of k-points changes the gradient by 18%.", "By Löwdin's projections in the DFT code, Ir's d orbitals hold 7.87 electrons, and dxy + dx²−y² − (dxz + dyz)/2 − dz² is 0.00, with z along the axis of Vzz. These counts move charge from anions to cations, so they compare only between sites with like neighbours, and to about 0.03 electron. A positive imbalance makes Vzz more positive, but uneven p orbitals, which aren't counted, often outweigh it.", "The gradient at Pt1 and Pt2 is what is left of large parts that cancel.", "The gradient at Ir is less sure than the known error says.", "At V1, V2, V3, V4, V5, Pt1 and Pt2, a coarser mesh of k-points may change the gradient by up to a quarter, or by 0.04 × 10²¹ V/m² where it is small.", "We haven't compared a gradient at Pt1 and Pt2 with measurement, so the known error doesn't cover it."]}, "run_times": {"this_property": ["r²SCAN single point with electric field gradients (16 atoms, 900 k-points, spin-polarised): 3.0 min on 16 vCPUs (Intel Xeon).", "r²SCAN single point with electric field gradients on a coarser k-mesh as a check (16 atoms, 448 k-points, spin-polarised): 6.4 min on 16 vCPUs (Intel Xeon).", "r²SCAN single point (16 atoms, 448 k-points, spin-polarised): 4.7 min on 16 vCPUs (Intel Xeon).", "Together these used 3.8 vCPU-hours."]}}